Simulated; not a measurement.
{"formula": "Ag4Br3Cl", "space_group": "Pmmn", "property": "refractive index and optical absorption", "method": {"name": "r²SCAN+rVV10 by independent particles, moved to HSE06's gap, without excitons, local fields, phonons or spin–orbit coupling", "program": "dft", "known_error": "In our tests on 54 crystals with direct gaps over 1.2 eV, it missed the refractive index measured below the gap by 3% on average, while Abbe numbers were about a quarter too high, and absorption near the edge was often only half the measured."}, "notes": ["The onsets share the error of HSE06's gap. In our tests on 80 compounds of Cu or Ag, HSE06 missed the measured gap by 0.35 eV on average, and was usually too narrow.", "The remaining notes are on the crystal's structure and ground state.", "r²SCAN+rVV10 puts Cu's and Ag's filled d levels too high, so such a compound's gap is typically 1 to 2 eV too narrow, and can close."], "caution": "The crystal's structure or ground state is in some doubt; see the notes after the results.", "structure": {"origin_choice": 2, "cell": {"a": 5.851, "b": 9.039, "c": 8.182}, "sites": [["Ag", "2a", 0.25, 0.25, 0.1914], ["Ag", "2b", 0.25, 0.75, 0.1321], ["Ag", "4e", 0.25, 0.0053, 0.6704], ["Br", "2a", 0.25, 0.25, 0.8608], ["Br", "4e", 0.25, 0.5124, 0.3391], ["Cl", "2b", 0.25, 0.75, 0.8194]], "relaxed_in": "r²SCAN+rVV10", "starting_structure": "a calculated one from the Alexandria database"}, "values": {"refractive_index_at_long_wavelengths": 2.02, "electronic_permittivity": 4.06, "refractive_index_at_589_nm": 2.1, "refractive_index_at_589_nm_by_polarisation": {"along a": 2.1, "along b": 2.08, "along c": 2.11}, "birefringence_at_long_wavelengths": 0.033, "birefringence_at_589_nm": 0.032, "abbe_number": null, "onset_of_direct_absorption_at_1_per_μm_eV": 2.72, "onset_above_band_gap_eV": 0.29, "onset_of_direct_absorption_at_10_per_μm_eV": 4.36, "direct_absorption_at_589_nm_per_μm": 0, "efficiency_of_an_ideal_solar_cell_0.5_μm_thick_by_direct_absorption_percent": 7.6}, "ground_state": {"method": "r²SCAN+rVV10", "program": "dft", "energy_above_hull_meV_per_atom": 67, "magnetic_order": "none"}, "notes_on_the_results": {"notes": ["Every transition is moved up by 0.97 eV, which makes the least direct gap 2.64 eV, as in HSE06. The band gap in HSE06 is 2.42 eV, and without phonons nothing is absorbed between the two.", "The transition across r²SCAN+rVV10's least direct gap, at Γ, is allowed: its Kane energy 2|p|²/m is 1.23 eV, as a mean over polarisations (0.00 along a, 3.7 along b and 0.00 along c). Another strong transition lies only 0.09 eV higher, and isn't counted.", "Some polarisation reaches 1 per μm at 2.65 eV, and at 3.45 eV all of them do, a spread of 0.80 eV. By axis, it is first reached at 3.45 eV along a, 2.65 eV along b and 2.74 eV along c.", "Up to 10 eV, the mean ε₂, smoothed by 0.1 eV, has peaks of 3.8 at 7.2 eV and 5.5 at 9.1 eV.", "The mean index rises by 0.0853 from 656 to 486 nm, for an Abbe number of 12.8, which doesn't count, since the crystal absorbs at or near those wavelengths.", "Sunlight (AM1.5G) offers 7.2 mA/cm² above the band gap of 2.42 eV, of which a film 500 nm thick on a mirror, with no reflection at its front, absorbs 3.9 by direct transitions. With only the radiative loss of a perfect absorber with that gap, a film's efficiency would be 7.6%.", "The remaining notes are on the crystal's structure and ground state.", "The crystal's relaxation moved far from the starting structure.", "The crystal's relaxation began in space group Pmn2_1 with 16 atoms in the primitive cell, and ended within 0.03 Å of the higher symmetry of space group Pmmn."]}, "run_times": {"this_property": ["HSE06 single point with band energies (16 atoms, 54 k-points, bands at 3 k-points): 39 s on 32 vCPUs (Intel Xeon).", "r²SCAN+rVV10 single point with independent-particle optics (16 atoms, 54 k-points, 182 bands, k·p interpolation between the k-points): 2.9 min on 4 vCPUs (Intel Xeon).", "r²SCAN+rVV10 single point with independent-particle optics (16 atoms, 54 k-points, 1 k-point for the optics, 29 empty bands): 83 s on 4 vCPUs (Intel Xeon).", "Together these used 38 vCPU-minutes."]}}